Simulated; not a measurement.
{"formula": "Gd4GaSbS9", "space_group": "Aea2", "property": "band gap", "method": {"name": "HSE06, without phonons or spin–orbit coupling, but for the values that name the coupling", "program": "dft", "known_error": "In our tests on 150 semiconductors to which it gave 1 to 4 eV, HSE06 missed the measured gap by 0.3 eV on average, and was up to about 1 eV too narrow in ionic ones."}, "notes": ["HSE06's band edges were sought on its k-mesh, at points where the ground state's bands lie at or near their edges, and where its own levels pointed to a narrower gap. So a place that symmetry doesn't fix is usually taken from those bands, and is only rough.", "That is with the moments along c, and is only an estimate, since a magnet's band edges may be other states in the two methods.", "Coordinates of k are in the reciprocal axes of the conventional cell.", "The remaining notes are on the crystal's structure and ground state.", "r²SCAN can choose the wrong magnetic order, or give one to a crystal that really has none."], "caution": "The crystal's structure or ground state is in some doubt; see the notes after the results.", "structure": {"cell": {"a": 13.603, "b": 13.979, "c": 14.227}, "sites": [["Gd", "8b", 0.0995, 0.1719, 0], ["Gd", "8b", 0.1041, 0.1102, 0.4509], ["Gd", "8b", 0.185, 0.1661, 0.718], ["Gd", "8b", 0.1878, 0.3906, 0.4909], ["Ga", "8b", 0.0909, 0.3951, 0.227], ["Sb", "8b", 0.1141, 0.4213, 0.7633], ["S", "4a", 0, 0, 0.0069], ["S", "4a", 0, 0, 0.6359], ["S", "8b", 0.011, 0.1925, 0.8198], ["S", "8b", 0.0697, 0.2536, 0.5747], ["S", "8b", 0.0812, 0.0936, 0.2543], ["S", "8b", 0.0997, 0.4097, 0.935], ["S", "8b", 0.1882, 0.3019, 0.1324], ["S", "8b", 0.1977, 0.4865, 0.3143], ["S", "8b", 0.2451, 0.2326, 0.3861], ["S", "8b", 0.247, 0.0581, 0.0702]], "relaxed_in": "r²SCAN", "starting_structure": "a measured one from the Crystallography Open Database"}, "values": {"band_gap_eV": 3.11, "gap_type": "indirect", "valence_top_at": "near k = (0.36, 0.02, 0)", "conduction_bottom_at": "zone-boundary point k = (0, 0, 1)", "least_direct_gap_eV": 3.18, "least_direct_gap_at": "near k = (0.36, 0.02, 0)", "band_gap_with_spin_orbit_eV": 3.06}, "measured": ["Measured: band gap 2.41 eV (orthorhombic)."], "ground_state": {"method": "r²SCAN", "program": "dft", "energy_above_hull_meV_per_atom": 0, "band_gap_eV": 2.48, "band_gap_with_spin_orbit_eV": 2.44, "magnetic_order": "antiferromagnetic", "kind_of_order_is_decided_in_this_method": false}, "notes_on_the_results": {"notes": ["The gap with spin–orbit coupling is HSE06's, less the 0.05 eV that the coupling takes from the gap in r²SCAN on this structure.", "The remaining notes are on the crystal's structure and ground state.", "The magnetic order is undecided, since the lowest states are too close to rank with confidence."]}, "run_times": {"this_property": ["HSE06 single point with band energies (60 atoms, 4 k-points, bands at 2 k-points, spin-polarised): 5.8 min on 32 vCPUs (Intel Xeon)."]}}